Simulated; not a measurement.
{"formula": "Y2Pt2Sn", "space_group": "C2/c", "property": "core-level binding energy in X-ray photoemission", "of": {"line": "Sn 3d5/2"}, "method": {"name": "HSE06 without the valence electrons' spin–orbit coupling, with a core electron lifted to the Fermi level on one atom in a supercell of 40 atoms, and the valence electrons relaxed (ΔSCF)", "program": "dft", "known_error": "In our tests without moments, this calculation in HSE06 put 15 measured lines of elements past Ti too low by 0.4 to 2.8 eV, so only differences between one element's crystals should be set against measurements."}, "notes": ["The energies are the calculation's own, with no measured line to set their scale. In the supercell, the DFT code's search for a lower state of the electrons was off. Satellites, vibrations and surfaces are left out."], "values": {"binding_energy_from_the_fermi_level_eV": 482.14, "counted_from": "the Fermi level"}, "structure": {"cell": {"a": 9.972, "b": 5.572, "c": 8.155, "beta": 105.46}, "sites": [["Y", "8f", 0.1512, 0.1537, 0.1522], ["Pt", "8f", 0.1344, 0.3676, 0.4952], ["Sn", "4e", 0, 0.6869, 0.25]], "relaxed_in": "r²SCAN", "starting_structure": "a calculated one from the Alexandria database"}, "ground_state": {"method": "r²SCAN", "program": "dft", "energy_above_hull_meV_per_atom": 69, "magnetic_order": "none"}, "notes_on_the_results": {"notes": ["The same calculation in plain r²SCAN gives 484.61 eV. Part of that difference is the core's own, and alike in all of the element's crystals."]}, "run_times": {"this_property": ["HSE06 single point (10 atoms, 120 k-points): 24 s on 16 vCPUs (AMD EPYC).", "HSE06 ΔSCF core-level binding energy from a ground state and a spin-polarised core-hole run (40 atoms, 32 k-points): 63 min on 32 vCPUs (Intel Xeon).", "r²SCAN single point (10 atoms, 128 k-points): 42 s on 4 vCPUs (Intel Xeon).", "r²SCAN ΔSCF core-level binding energy from a ground state and a spin-polarised core-hole run (40 atoms, 32 k-points): 2.0 min on 16 vCPUs (AMD EPYC).", "Together these used 34 vCPU-hours."]}}